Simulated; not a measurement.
{"formula": "Ti7Sn3O20", "space_group": "Cmmm", "property": "Seebeck coefficient against doping and temperature", "of": {"carriers": "holes"}, "method": {"name": "Boltzmann equation at a constant relaxation time, on r²SCAN's bands with spin–orbit coupling", "program": "The DFT code and BoltzTraP2 26.3.1", "known_error": "In our only tests with gaps over 1 eV in r²SCAN, on three oxides and TiCoSb, whose gaps reach 2.2 eV, it fell short of all 14 measured coefficients, typically by a third. Our checks add no k-points between the lines that a note describes, so a value can occasionally be off by several times what they show, above all where many bands cross near an edge, as in a supercell."}, "notes": ["Each mass is that of one parabolic band with as many holes and the same conductivity or Seebeck coefficient.", "The values without an axis are for grains of all orientations side by side.", "While one sign of carrier conducts, the coefficient depends on how the relaxation time changes with energy, and not on its length. The second set of values has scattering in proportion to the density of states, which in doped crystals missed measurements by more, nearly always falling short, and sometimes had the wrong sign.", "Doping only moves the Fermi level in the static crystal's bands, which is crude at 10²¹ per cm³. Phonon drag and polarons are left out, and whether the crystal can be so doped or so heated isn't calculated.", "The remaining notes are on the crystal's structure and ground state.", "The gap in r²SCAN is typically 20 to 30% too narrow, by our tests."], "values": {"net_doping_per_cm3": [1e+18, 1e+19, 1e+20, 1e+21], "seebeck_coefficient_microvolt_per_K": {"300 K": [563, 366, 178, 57], "600 K": [657, 459, 266, 102], "900 K": [712, 514, 318, 139]}, "seebeck_coefficient_with_scattering_by_density_of_states_microvolt_per_K": {"300 K": [523, 326, 144, 31], "600 K": [609, 411, 219, 59], "900 K": [657, 459, 263, 85]}, "seebeck_coefficient_by_axis_microvolt_per_K": {"a": {"300 K": [569, 372, 182, 52], "600 K": [655, 457, 262, 97], "900 K": [707, 509, 313, 135]}, "b": {"300 K": [570, 373, 184, 52], "600 K": [656, 458, 263, 99], "900 K": [709, 511, 315, 137]}, "c": {"300 K": [533, 335, 152, 76], "600 K": [666, 468, 282, 118], "900 K": [730, 532, 337, 150]}}, "conductivity_over_relaxation_time_1e18_per_ohm_m_s": {"300 K": [0.014, 0.14, 1.3, 13], "600 K": [0.013, 0.13, 1.3, 12], "900 K": [0.012, 0.12, 1.2, 11]}, "conductivity_over_relaxation_time_by_axis_1e18_per_ohm_m_s": {"a": {"300 K": [0.017, 0.17, 1.7, 15], "600 K": [0.016, 0.16, 1.6, 15], "900 K": [0.015, 0.15, 1.5, 14]}, "b": {"300 K": [0.017, 0.17, 1.7, 16], "600 K": [0.016, 0.16, 1.6, 15], "900 K": [0.015, 0.15, 1.5, 14]}, "c": {"300 K": [0.0076, 0.075, 0.63, 7.7], "600 K": [0.0064, 0.064, 0.62, 7.3], "900 K": [0.0065, 0.065, 0.65, 6.8]}}, "undoped_seebeck_coefficient_microvolt_per_K": {"900 K": -124}, "undoped_seebeck_coefficient_with_scattering_by_density_of_states_microvolt_per_K": {"900 K": -278}, "undoped_seebeck_coefficient_by_axis_microvolt_per_K": {"a": {"900 K": -48}, "b": {"900 K": 608}, "c": {"900 K": -738}}, "undoped_conductivity_over_relaxation_time_1e18_per_ohm_m_s": {"900 K": 1.1e-05}, "undoped_conductivity_over_relaxation_time_by_axis_1e18_per_ohm_m_s": {"a": {"900 K": 1.2e-05}, "b": {"900 K": 8.4e-06}, "c": {"900 K": 1.2e-05}}, "undoped_carriers_of_each_sign_per_cm3": {"900 K": 390000000000000.0}, "fermi_level_below_the_valence_band_top_eV": {"300 K": [-0.11, -0.05, 0.03, 0.19], "600 K": [-0.27, -0.15, -0.02, 0.18], "900 K": [-0.45, -0.27, -0.09, 0.15]}, "conductivity_mass_in_electron_masses": {"300 K": [2.0, 2.0, 2.1, 2.2], "600 K": [2.1, 2.2, 2.2, 2.3], "900 K": [2.3, 2.3, 2.3, 2.5]}, "seebeck_mass_in_electron_masses": {"300 K": [1.7, 1.7, 1.7, 1.9], "600 K": [1.8, 1.8, 1.8, 1.8], "900 K": [1.8, 1.8, 1.8, 1.8]}, "highest_power_factor_over_relaxation_time_1e10_W_per_m_K2_s": {"300 K": 4.6, "600 K": 14, "900 K": 22}, "doping_at_that_power_factor_per_cm3": {"300 K": 6e+20, "600 K": 6e+20, "900 K": 9e+20}, "seebeck_coefficient_at_that_power_factor_microvolt_per_K": {"300 K": 79, "600 K": 133, "900 K": 150}, "with_a_coefficient_of_at_least_100_microvolt_per_K": {"highest_power_factor_over_relaxation_time_1e10_W_per_m_K2_s": {"300 K": 4.5}, "doping_at_that_power_factor_per_cm3": {"300 K": 3e+20}, "seebeck_coefficient_at_that_power_factor_microvolt_per_K": {"300 K": 102}}, "gap_of_these_bands_eV": 2.11}, "structure": {"cell": {"a": 6.573, "b": 6.572, "c": 15.153}, "sites": [["Ti", "2a", 0, 0, 0], ["Ti", "4k", 0, 0, 0.4005], ["Ti", "4l", 0, 0.5, 0.0971], ["Ti", "4l", 0, 0.5, 0.2982], ["Sn", "2c", 0.5, 0, 0.5], ["Sn", "4k", 0, 0, 0.2], ["O", "4g", 0.3055, 0, 0], ["O", "4j", 0, 0.1879, 0.5], ["O", "8n", 0, 0.1994, 0.0951], ["O", "8n", 0, 0.2005, 0.3036], ["O", "8o", 0.2998, 0, 0.3956], ["O", "8o", 0.312, 0, 0.1984]], "relaxed_in": "r²SCAN", "starting_structure": "a calculated one from the Materials Project"}, "ground_state": {"method": "r²SCAN", "program": "dft", "energy_above_hull_meV_per_atom": 37, "magnetic_order": "none"}, "notes_on_the_results": {"notes": ["The bands have a gap of 2.11 eV, against a gap of 2.11 eV without spin–orbit coupling.", "The sums count the calculated bands' states within 1.2 eV of the band edges, with BoltzTraP2's limit on the Fermi function's argument (fd._FD_XMAX) set to 60. For the second set, our script finds the mean squared velocity at each energy in bins of 0.005 meV, on up to eight randomly shifted k-meshes.", "BoltzTraP2 interpolated the bands from 414 k-points that symmetry leaves distinct, and misses further points near the edges by about 1 meV. The crystal's lattice planes lie up to 15.2 Å apart, so each k-point near a band edge was put on a line of 16 across the zone, at right angles to those planes. As a check, the sums were repeated with lines of half as many, and with a Fourier series that is smoother from one line to the next, each time with other random shifts. That changes the given tables of Seebeck coefficients and conductivities by 3% or less, with a coefficient's size taken as at least 86 μV/K and at most 500.", "The undoped values hang on the gap, and the coefficient above all on the assumption that electrons and holes have the same relaxation time. At 900 K they hold only for a perfect crystal, since a real one's defects can outnumber so few carriers. At 300 and 600 K so few carriers cross the gap that they aren't given.", "The highest power factor is sought among the dopings of 10¹⁷ to 10²¹ per cm³ that give the coefficient the carriers' own sign, and leave the Fermi level within 0.5 eV of the gap. At 300 K its coefficient is under 100 μV/K in size, so the carriers' own conduction of heat would leave a poor thermoelectric."]}, "run_times": {"this_property": ["r²SCAN+SOC single point with band energies, 3 runs (30 atoms, 32 k-points): from 35 s (bands at 32 k-points) to 78 s (bands at 62 k-points) on 16 vCPUs, summing to 2.5 min.", "r²SCAN+SOC single point with band energies, 3 runs (30 atoms, 32 k-points): from 88 s (bands at 111 k-points) to 6.8 min (bands at 110 k-points) on 16 vCPUs (Intel Xeon), summing to 12 min.", "BoltzTraP2, band interpolation and Boltzmann transport, 3 runs (30 atoms, 24 bands): from 25 s (223 irreducible k-points) to 39 s (414 irreducible k-points) on 4 vCPUs (AMD EPYC), summing to 99 s.", "Together these used 4.1 vCPU-hours."]}}